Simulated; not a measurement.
{"formula": "Cs2EuBr4", "space_group": "I4/mmm", "property": "refractive index and optical absorption", "method": {"name": "r²SCAN+rVV10 by independent particles, moved to HSE06's gap, without excitons, local fields, phonons or spin–orbit coupling", "program": "dft", "known_error": "We have no test on magnets, and in our tests on 54 other crystals with direct gaps over 1.2 eV, it missed the refractive index measured below the gap by 3% on average."}, "notes": ["The onsets share the error of HSE06's gap. In our tests on three rock-salt chalcogenides of divalent europium, HSE06's gap was 1 to 1.5 eV narrower than the measured one, and we have no test on its other compounds.", "The remaining notes are on the crystal's structure and ground state.", "r²SCAN can make the volume of a compound of divalent Eu 5% too small.", "r²SCAN puts europium's filled 4f states too high, so the real gap may be much wider than r²SCAN's.", "r²SCAN+rVV10 can choose the wrong magnetic order, or give one to a crystal that really has none."], "caution": "Some of these results are doubtful; see the notes after them.", "structure": {"cell": {"a": 5.814, "c": 18.002}, "sites": [["Cs", "4e", 0, 0, 0.3604], ["Eu", "2a", 0, 0, 0], ["Br", "4c", 0, 0.5, 0], ["Br", "4e", 0, 0, 0.1652]], "relaxed_in": "r²SCAN+rVV10", "starting_structure": "a calculated one, made by putting other elements into a structure from the Materials Project or the Crystallography Open Database and relaxing it with the learned potential PET-OMat"}, "values": {"refractive_index_at_long_wavelengths": 1.64, "electronic_permittivity": 2.7, "refractive_index_at_589_nm": 1.68, "refractive_index_at_589_nm_by_polarisation": {"across c": 1.68, "along c": 1.66}, "birefringence_at_long_wavelengths": 0.009, "birefringence_at_589_nm": 0.019, "abbe_number": 21, "onset_of_direct_absorption_at_1_per_μm_eV": 2.98, "onset_above_band_gap_eV": 0.0, "onset_of_direct_absorption_at_10_per_μm_eV": 3.83, "direct_absorption_at_589_nm_per_μm": 0, "efficiency_of_an_ideal_solar_cell_0.5_μm_thick_by_direct_absorption_percent": 4.3}, "ground_state": {"method": "r²SCAN+rVV10", "program": "dft", "energy_above_hull_meV_per_atom": 41, "magnetic_order": "ferromagnetic", "kind_of_order_is_decided_in_this_method": false}, "notes_on_the_results": {"notes": ["Every transition is moved up by 1.93 eV, which makes the least direct gap 2.98 eV, as in HSE06. That is also its band gap.", "The transition across r²SCAN+rVV10's least direct gap, at Γ, is weak: its Kane energy 2|p|²/m is 0.12 eV, as a mean over polarisations (0.16 across c and 0.03 along c). Several states lie at each end, and the Kane energy is summed over those at one end. No transition at that point up to 3.0 eV higher has a mean Kane energy of 1 eV.", "Some polarisation reaches 1 per μm at 2.98 eV, and at 3.62 eV all of them do, a spread of 0.64 eV. By axis, it is first reached at 2.98 eV across c and 3.62 eV along c.", "Up to 10 eV, the mean ε₂, smoothed by 0.1 eV, has peaks of 0.78 at 3.9 eV, 0.25 at 5.2 eV and 3.6 at 9.3 eV.", "Sunlight (AM1.5G) offers 2.0 mA/cm² above the band gap of 2.98 eV, of which a film 500 nm thick on a mirror, with no reflection at its front, absorbs 1.8. With only the radiative loss of a perfect absorber with that gap, a film's efficiency would be 4.3%. That is as uncertain as the absorption near the edge.", "The shift exceeds the gap that it corrects, so the strength of the absorption near the edge is uncertain. Where that absorption is strong, the index is uncertain too, even at long wavelengths. In a magnet one shift for all transitions is crude, and those within an ion's own shell, which colour many such crystals, are missing. r²SCAN+rVV10 misplaces the f levels of Eu, so the transitions from or to them are unreliable.", "The remaining notes are on the crystal's structure and ground state.", "The magnetic order is undecided, since the lowest states are too close to rank with confidence."]}, "run_times": {"this_property": ["HSE06 single point with band energies (7 atoms, 32 k-points, bands at 2 k-points, spin-polarised): 15 s on 16 vCPUs (Intel Xeon).", "r²SCAN+rVV10 single point with independent-particle optics (7 atoms, 147 k-points, 98 bands, k·p interpolation between the k-points, spin-polarised): 61 s on 4 vCPUs (Intel Xeon).", "r²SCAN+rVV10 single point with independent-particle optics (7 atoms, 147 k-points, 1 k-point for the optics, 26 empty bands, spin-polarised): 68 s on 4 vCPUs (Intel Xeon).", "Together these used 13 vCPU-minutes."]}}